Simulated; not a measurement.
{"formula": "SbSI", "space_group": "Pnma", "property": "the elastic constants, and the bulk, shear and Young's moduli", "method": {"name": "small strains, starting from the crystal as relaxed in LAK", "program": "VASP 6.6.1", "run_in": "LAK", "as_run": ["VASP strained the relaxed crystal, in LAK."], "in_general": "The cell is strained slightly along each independent direction, its atoms are relaxed, and the elastic constants are read from the stresses, in the ground state's own method and magnetic order. The moduli are Hill's means for a dense polycrystal at 0 K. They say how a perfect crystal gives at first, and nothing of when it yields or breaks. Our DFT code, VASP or ABINIT gives the forces and stresses, and our own scripts fit the constants to them. Outside our DFT code they also relax the atoms, and they correct VASP's stress for its cutoff."}, "notes": ["VASP strained the relaxed crystal, in LAK."], "caution": "Some of these results are doubtful; see the notes after them.", "values": {"bulk_modulus_in_GPa": null, "shear_modulus_in_GPa": null, "Young's_modulus_in_GPa": null}, "structure": {"cell": {"a": 9.085, "b": 4.189, "c": 10.596}, "sites": [["Sb", "4c", 0.105, 0.25, 0.1251], ["S", "4c", 0.351, 0.25, 0.4614], ["I", "4c", 0.01, 0.25, 0.6756]], "relaxed_in": "LAK", "starting_structure": "a measured one from the Crystallography Open Database"}, "notes_on_the_results": {"notes": ["Stiffness: a strain of about 1% moves atoms by up to 0.30 Å, and that cell ends about 5 meV per atom below the relaxed crystal. So the crystal is unstable, or only a small barrier keeps it from a lower structure, and there are no reliable elastic constants. Atoms of the site Sb move furthest, one of them roughly along b, under the strain ε₃ = +1%, ε₆ = −1.5% (x along a and y in the plane of a and b).", "A linear fit to the stresses all the same gives, in GPa, C₁₁ = 19.4, C₁₂ = 6.3, C₁₃ = 3.8, C₂₂ = 53.4, C₂₃ = 3.5, C₃₃ = 20.6, C₄₄ = 13.8, C₅₅ = 0.3, C₆₆ = −12.1 (atoms relaxed under strains of about 1%, x along a and y in the plane of a and b). By those the crystal would be mechanically unstable. These numbers may be far off, and don't count as results.", "That fit includes the lower structure's stress, so its numbers aren't this crystal's."]}, "run_times": {"this_calculation": ["The learned potential PET-OMat, finite-difference Hessian to precondition DFT's relaxation, 6 runs (12 atoms): 11 to 12 s each on 4 vCPUs (AMD EPYC), summing to 69 s.", "VASP, LAK relaxation in a fixed cell for the elastic constants, 6 runs (12 atoms, 60 k-points): from 14 min (7 steps) to 33 min (19 steps) on 16 vCPUs, summing to 2.5 h.", "Together these used 40 vCPU-hours."]}}